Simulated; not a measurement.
{"formula": "Ba2Nb2O7", "space_group": "Cmc2_1", "property": "point defect", "of": {"defect": "W on Nb's site", "site": ["Nb", "4a", 0, 0.3364, 0.451]}, "method": {"name": "DD-RSH-CAM supercell at one k-point, with the atoms held where r²SCAN left them after a search in PBEsol, and corrected for its size", "program": "VASP 6.6.1, with our DFT code for the band gap and the permittivities, and pydefect 0.10.1 for the correction", "known_error": "Seventeen donors' levels were 0.19 eV from measured ones on average, but the six deeper than 0.1 eV were 0.4 off and the worst 1.7."}, "notes": ["VASP then ran DD-RSH-CAM on four of the defect's structures and on the perfect cell, with the atoms held. Those are the states that were stable in r²SCAN or might become so, with any other spin that lay lowest in PBEsol but that neither of the two could hold, and the hybrid hasn't tested any other charge. The valence-band top is the perfect cell's highest level, moved by r²SCAN's step from its k-point to the true top, and the gap of 5.4 eV is DD-RSH-CAM's by our DFT code. DD-RSH-CAM's share of exact exchange falls from 100% at short range to 23% at long range, which is the inverse of the crystal's electronic permittivity, and is half way between at 0.3 Å. Where a band edge is made of d levels whose shell isn't full, DD-RSH-CAM's gap can be far too wide: by 1 to 3 eV in the monoxides from MnO to NiO (Liu et al., 2020, J. Phys.: Condens. Matter 32, 015502). In our tests it is 0.7 eV too wide in TiO₂, whose shell is empty, and in LiCoO₂, whose cobalt has no moment, it is 6.5 eV where HSE06 gives 4.2.", "Each charge's spin was chosen at a k-point that splits degenerate levels, and in PBEsol unless another came close there, so a higher one may be the true one. Only the nearest neighbours are listed, so longer bonds may be left out.", "The remaining notes are on the crystal's structure and ground state.", "In a wide-gap oxide of Ti, V, Nb, Ta, Mo or W, the gap in r²SCAN is typically 0 to 15% below the measured edge of absorption, by our tests."], "caution": "Some of these results are doubtful; see the notes after them.", "values": {"host_band_gap_eV": 5.45, "stable_charges": [1, 0, -1], "further_charges_may_be_stable": true, "transition_levels": [{"charges": "+1/0", "above_valence_band_eV": 4.64, "below_conduction_band_eV": 0.81}, {"charges": "0/-1", "above_valence_band_eV": 4.74, "below_conduction_band_eV": 0.7}]}, "structure": {"cell": {"a": 4.018, "b": 27.277, "c": 6.019}, "sites": [["Ba", "4a", 0, 0.0514, 0], ["Ba", "4a", 0, 0.2008, 0.4276], ["Nb", "4a", 0, 0.3364, 0.451], ["Nb", "4a", 0, 0.4389, 0.9934], ["O", "4a", 0, 0.0531, 0.5242], ["O", "4a", 0, 0.1527, 0.9833], ["O", "4a", 0, 0.2873, 0.6632], ["O", "4a", 0, 0.2968, 0.2116], ["O", "4a", 0, 0.3906, 0.7828], ["O", "4a", 0, 0.403, 0.2788], ["O", "4a", 0, 0.4941, 0.7899]], "relaxed_in": "r²SCAN", "starting_structure": "a guess, made by putting other elements into another crystal's structure, and relaxing or resizing it with learned potentials"}, "ground_state": {"method": "r²SCAN", "program": "our DFT code", "energy_above_hull_meV_per_atom": 10, "magnetic_order": "none"}, "notes_on_the_results": {"notes": ["Charges from +1 to −3 were calculated, in a supercell of 88 atoms whose images lie 10.0 Å apart. There, at one mean-value k-point, away from Γ, VASP relaxed 20 defect structures with PBEsol, and then, with r²SCAN, the best at each charge that the defect held. A relaxation stops, often at its first step in the second functional, once it is predicted to gain under 4 meV more in the first or 8 meV in the second, and that gain is counted. One that runs out of steps may have up to 50 meV left. The size correction (after Kumagai and Oba) uses a static permittivity of 25 to 195 by axis. Of two sites it is on the one that is lowest at a charge of +1, by 0.22 eV in PBEsol. Its other charges were started only there, and on another site its levels may differ.", "As the Fermi level rises through the gap, the defect's charge goes from +1 to 0, then −1. (+1/0) lies 4.64 eV above the valence-band top and 0.81 eV below the conduction-band bottom. (0/−1) lies 4.74 eV above the valence-band top and 0.70 eV below the conduction-band bottom.", "Counting from the valence-band top, the study from r²SCAN's energies, in HSE06's gap of 4.3 eV, has (+1/0) at 3.82 eV. That puts (+1/0) 0.44 eV below HSE06's conduction-band bottom. That study's energy at a charge of 0 isn't plain r²SCAN's, whose self-interaction tends to spread a carrier. The trapped electron's energy is taken from its orbital, as calculated in the same structure without that carrier. Not all of that study's levels are settled.", "At a charge of +1, it has 5 O at 1.76 to 2.00 Å, where Nb had 5 O at 1.80 to 2.09 Å. At a charge of 0, with one unpaired electron and 54% of the atoms' spin on one Nb, it has 6 O at 1.80 to 2.15 Å, where Nb had 5 O at 1.80 to 2.09 Å. At a charge of −1, with two unpaired electrons and 64% of the atoms' spin on two Nb and one W, it has 6 O at 1.81 to 2.12 Å, where Nb had 5 O at 1.80 to 2.09 Å.", "At a charge of 0, DD-RSH-CAM leaves a force of 1.8 eV/Å, net of any in the perfect cell, on an atom, so that state might gain up to some tenths of an eV by relaxing. With self-interaction taken out, the study in r²SCAN traps an electron 0.44 eV from the conduction-band bottom, at a charge of 0. Methods can differ by half an eV or more on such a carrier, even on one structure.", "Where W has a partly filled d or f shell, its levels are less sure, since its structures and spins come from semilocal functionals, and a hybrid too can misplace such a shell. At a charge of −1 the extra electrons spread widely from each of the search's usual starting structures that settled in PBEsol, whose conduction band lies too low. A DX centre isn't ruled out.", "No starting structure put a second electron into the first one's distortion, so a state with two may lie lower than any here, which would deepen its level or add one.", "The charge 0 is stable by only 0.05 eV, which is within this method's error, so it may not be stable at all."]}, "run_times": {"this_property": ["Our DFT code, r²SCAN DFPT permittivity and Born charges with their ground state (22 atoms, 40 k-points, further k-points of its own for the field's response): 29 s on 16 vCPUs (AMD EPYC).", "Our DFT code, RPA@r²SCAN dielectric matrix at one q-point with its ground state (22 atoms, 6 k-points, 1,376 empty bands, 150 eV screening cutoff): 2.4 min on 16 vCPUs (AMD EPYC).", "Our DFT code, DD-RSH-CAM single point (22 atoms, 36 k-points): 2.1 min on 16 vCPUs (AMD EPYC).", "Our DFT code, r²SCAN single point (22 atoms, 40 k-points): 19 s on 4 vCPUs (AMD EPYC).", "Our DFT code, HSE06 single point (22 atoms, 36 k-points): 82 s on 16 vCPUs (AMD EPYC).", "Our DFT code, r²SCAN single point with band energies (22 atoms, 100 k-points, bands at 4 k-points): 35 s on 4 vCPUs (AMD EPYC).", "Our DFT code, r²SCAN DFPT Γ-point phonons, permittivity and Born charges with their ground state (22 atoms, 40 k-points, further k-points of its own for the field's response): 1.8 min on 16 vCPUs (AMD EPYC).", "Our DFT code, r²SCAN DFPT Γ-point phonons with their ground state (22 atoms, 120 k-points): 3.3 min on 16 vCPUs (AMD EPYC).", "pydefect, finite-size charge corrections, 32 runs: 2 to 5 s each on 4 vCPUs, summing to 1.8 min.", "Its runs, timed or not, include those on the perfect crystal, and the semilocal search for the defect's structures."]}}